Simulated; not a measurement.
{"formula": "Sc6FeSb2", "space_group": "P-62m", "property": "Bader charges", "method": {"name": "r²SCAN, with Bader's analysis of the density", "program": "our DFT code", "known_error": "In our tests on over 100 crystals, our DFT code's and VASP's mean charges of an element differed by 0.01 e in the median, and by about 0.3 e at most, in perchlorates, where our DFT code's match a calculation with all the electrons."}, "notes": ["Sites are numbered by element in the order of the structure's list, and are given only where an element's atoms differ by 0.05 e or more.", "A Bader charge is not an oxidation state: in a salt it's usually smaller, and in an alloy it also counts how the atoms share the space.", "Our own script averages the atoms' charges, and gives any maximum of the density on a bond between two like atoms of a non-metal or metalloid to those atoms.", "Electrons between the atoms, as in an electride, count as an atom's unless the density has a maximum there.", "The values leave out spin–orbit coupling.", "The remaining notes are on the crystal's structure and ground state.", "r²SCAN puts the magnetic metals Cr, Fe and Co too low in energy beside many of their compounds, so one that has been made can seem unstable, most of all where that element is among its competing phases.", "r²SCAN can give a metal moments that are too large, or that the real one lacks, and can choose the wrong order."], "values": {"mean_charges_e": {"Sc": 1.28, "Fe": -3.38, "Sb": -2.16}, "charges_of_unlike_sites_e": {"Sc1": 1.34, "Sc2": 1.23}, "mean_basin_volumes_Å3": {"Sc": 14.0, "Fe": 37.1, "Sb": 39.3}}, "structure": {"cell": {"a": 7.645, "c": 3.948}, "sites": [["Sc", "3f", 0.3917, 0, 0], ["Sc", "3g", 0.7637, 0, 0.5], ["Fe", "1a", 0, 0, 0], ["Sb", "2d", "1/3", "2/3", 0.5]], "relaxed_in": "r²SCAN", "starting_structure": "a measured one from the Crystallography Open Database"}, "ground_state": {"method": "r²SCAN", "program": "our DFT code", "energy_above_hull_meV_per_atom": 19, "magnetic_order": "ferromagnetic"}, "run_times": {"this_property": ["Our DFT code, r²SCAN single point with Bader charges (9 atoms, 624 k-points, spin-polarised): 3.8 min on 4 vCPUs (AMD EPYC)."]}}